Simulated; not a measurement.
{"subject": "Diffusion of W along the coincidence interface of Cu(111) with N-terminated WC-type TaN(0001)", "series": ["Solutes and the host's own atoms diffusing along the coincidence interface of Cu(111) with N-terminated WC-type TaN(0001), in which the moving element changes", "Diffusion of W along interfaces of Cu (fcc), in which the liner or cap changes"], "method": "Plane-wave PAW r²SCAN, at a cutoff of 510 eV, with no spin–orbit coupling, zero-point energy, tunnelling or entropy. The periodic cell has 147 sites and one defect, 8.8 Å from its images. Its size is fixed, as are the atoms at its second interface, 14.0 Å away through the Cu and 9.9 Å on the other side. The perfect crystal's cell has 108 sites, and meshes that are about as dense. A learned potential proposed the defect's forms and the hops between them, some of several atoms at once, from 4.5 Å into the Cu, where heights are negative, to 1.0 Å beyond the interface. The guest wasn't tried on the sites of the TaN or inside that, where it may lie lower. An optimiser of ours then relaxed on r²SCAN's forces the forms that might be lowest, and the forms and saddles of the lowest routes, aiming at 0.03 eV/Å, on 6 k-points and with a Gaussian smearing of 0.25 eV. It passed by those of the host's hops that the potential, corrected by the case's DFT results, put about 0.3 eV or more under their route's top. For some lesser hop it found only a path that stays under the route's top, and no saddle. Hops in which atoms pass from site to site in a ring round the cell were left out. Each relaxed hop was traced from end to end, in steps that move no atom by more than about 1 Å, so a short one may have no points but its ends and its top. No frequencies were calculated. Each energy is a single point on 35 k-points, with a search for lower electronic states, extrapolated from a smearing of 0.15 eV. There the program solves a few k-points and interpolates to the rest, and the search's trials take a coarser mesh. The other methods are such single points on r²SCAN's deciding structures, on 35 k-points, scaled to their own volume of Cu: PBEsol (480 eV, lengths × 0.9964) and RPBE (480 eV, lengths × 1.0269). Lengths, charges and moments are r²SCAN's. A route is a chain of hops that carries W on without end, at least partly along the named direction, and its migration barrier is its highest point over that defect's lowest form. A guest and its vacancy or extra atom travel together, within about half the cell's width, so routes on which they part are left out. Each activation energy counts from the lowest state in its own cell, so where the interface binds the mover it can have a higher one than the crystal and still carry more. An activation energy adds the cost of forming that defect from the lowest state of W in the same cell, with the host's atoms taken from or given to the perfect crystal.", "known_errors": "In random cases without a gap, a second search, twice as hard and on another potential, changed the easiest direction's value by 0.03 eV on average (2% of the mean value), and by over 0.1 eV in 4 of 32, and the other direction's by 0.02 eV on average (1% of the mean value), and by over 0.1 eV in 3 of 32. In tests, mostly of metals' grain boundaries, a new search in a cell of about twice the area changed the easiest direction's value by 0.15 eV on average (8% of the mean value), and by over 0.1 eV in 7 of 12, and the other direction's by 0.13 eV on average (6% of the mean value), and by over 0.1 eV in 3 of 11. One ordered boundary or interface at 0 K isn't a real one, which is more disordered and has many routes.", "lab_check": "This sort missed its lab check, of activation energies along wires' interfaces. Differences between liners or caps were off by 0.39 eV, or 128% of their measured size. Real liners and caps are often amorphous, and ours are crystals.", "clean_interface": {"method": "r²SCAN", "surface_cells_of_wire_and_partner": [4, 3], "angle_between_their_shortest_lattice_vectors_deg": 30.0, "wire_strain_percent": 0, "partner_principal_strains_percent": [-0.6, -0.6], "wire_thickness_A": 14.0, "partner_thickness_A": 9.9, "wire_atoms_in_a_full_layer": 12, "wire_atoms_added_at_the_interface": 0, "wires_outer_layers": [{"atoms": 12, "spacing_from_the_partners_first_layer_A": 1.65}], "pairs_across_the_interface": {"Cu-N": {"shortest_A": 1.88, "within_2.44_A": {"pairs_per_nm2": 31.6, "mean_A": 2.1}}, "Cu-Ta": {"shortest_A": 2.92, "within_3.62_A": {"pairs_per_nm2": 40.6, "mean_A": 3.34}}}, "work_of_parting_one_layer_within_the_wire_J_m2": 3.32, "found_by": "learned potentials' searches over translations and the number of the wire's atoms, with the lowest forms relaxed in r²SCAN. The orientation and termination were chosen, and the interface was kept sharp."}, "doubts": ["Some of these results are doubtful; see the notes after them."], "in_the_perfect_crystal": [{"defect": "W on a site", "searched": {"PET-MAD": {"starts": 5, "forms": 1}, "r²SCAN": {"forms": 1}}, "forms": [{"form": "A", "W": {"neighbours_A": {"Cu": [2.57, 2.57, 2.57, 2.57, 2.57, 2.57, 2.57, 2.57, 2.57, 2.57, 2.57, 2.57]}, "next_atom_beyond_those_A": 3.58, "Voronoi_volume_A3": 12.0, "from_the_nearest_Cu_site_A": 0.0, "Bader_charge_e": 0.57, "moment_muB": 0.0}, "over_the_lowest_form_eV": {"r²SCAN": 0.0}}], "lowest_form_over_the_lowest_state_of_W_here_eV": {"r²SCAN": 0.0, "PBEsol": 0.0, "RPBE": 0.0}}, {"defect": "W in place of Cu, with one Cu vacancy", "searched": {"PET-MAD": {"starts": 20, "forms": 5, "paths": 8}, "r²SCAN": {"forms": 5, "paths": 1}}, "forms": [{"form": "A", "W": {"neighbours_A": {"Cu": [2.56, 2.56, 2.57, 2.57, 2.57, 2.57, 2.57, 2.57, 2.57, 2.57, 2.58, 2.58]}, "next_atom_beyond_those_A": 3.56, "Voronoi_volume_A3": 12.0, "from_the_nearest_Cu_site_A": 0.02, "Bader_charge_e": 0.57, "moment_muB": 0.0}, "emptiest_Cu_site_before_it_was_emptied": {"neighbours_A": {"Cu": [2.53, 2.53, 2.53, 2.53, 2.53, 2.53, 2.53, 2.53, 2.53, 2.53, 2.53, 2.53]}, "next_atom_beyond_those_A": 3.58, "Voronoi_volume_A3": 11.4}, "nearest_atom_to_that_site_now_A": 2.47, "W_to_that_A": 4.36, "over_the_lowest_form_eV": {"r²SCAN": 0.0}}, {"form": "B", "W": {"neighbours_A": {"Cu": [2.56, 2.56, 2.56, 2.56, 2.56, 2.56, 2.56, 2.57, 2.57, 2.57, 2.57, 2.57]}, "next_atom_beyond_those_A": 3.57, "Voronoi_volume_A3": 11.9, "from_the_nearest_Cu_site_A": 0.0, "Bader_charge_e": 0.56, "moment_muB": 0.0}, "emptiest_Cu_site_before_it_was_emptied": {"neighbours_A": {"Cu": [2.53, 2.53, 2.53, 2.53, 2.53, 2.53, 2.53, 2.53, 2.53, 2.53, 2.53, 2.53]}, "next_atom_beyond_those_A": 3.58, "Voronoi_volume_A3": 11.4}, "nearest_atom_to_that_site_now_A": 2.49, "W_to_that_A": 3.57, "over_the_lowest_form_eV": {"r²SCAN": 0.04}}, {"form": "C", "W": {"neighbours_A": {"Cu": [2.56, 2.56, 2.56, 2.56, 2.57, 2.57, 2.57, 2.57, 2.57, 2.57, 2.58, 2.6]}, "next_atom_beyond_those_A": 3.57, "Voronoi_volume_A3": 12.0, "from_the_nearest_Cu_site_A": 0.02, "Bader_charge_e": 0.57, "moment_muB": 0.0}, "emptiest_Cu_site_before_it_was_emptied": {"neighbours_A": {"Cu": [2.53, 2.53, 2.53, 2.53, 2.53, 2.53, 2.53, 2.53, 2.53, 2.53, 2.53, 2.53]}, "next_atom_beyond_those_A": 3.58, "Voronoi_volume_A3": 11.4}, "nearest_atom_to_that_site_now_A": 2.44, "W_to_that_A": 5.04, "over_the_lowest_form_eV": {"r²SCAN": 0.07}}, {"form": "D", "W": {"neighbours_A": {"Cu": [2.53, 2.53, 2.53, 2.53, 2.56, 2.56, 2.6, 2.6, 2.6, 2.6, 2.61]}, "next_atom_beyond_those_A": 3.46, "Voronoi_volume_A3": 13.0, "from_the_nearest_Cu_site_A": 0.1, "Bader_charge_e": 0.59, "moment_muB": 0.0}, "emptiest_Cu_site_before_it_was_emptied": {"neighbours_A": {"Cu": [2.53, 2.53, 2.53, 2.53, 2.53, 2.53, 2.53, 2.53, 2.53, 2.53, 2.53, 2.53]}, "next_atom_beyond_those_A": 3.58, "Voronoi_volume_A3": 11.4}, "nearest_atom_to_that_site_now_A": 2.43, "W_to_that_A": 2.43, "over_the_lowest_form_eV": {"r²SCAN": 0.11}}], "lowest_form_over_the_lowest_state_of_W_here_eV": {"r²SCAN": 1.12, "PBEsol": 1.21, "RPBE": 0.97}, "main_hops": [{"hop": 1, "between_forms": ["D", "D"], "atoms_that_move_A": [["W", 2.33]], "W_at_the_top": {"neighbours_A": {"Cu": [2.42, 2.43, 2.43, 2.43, 2.72, 2.72, 2.73, 2.73]}, "next_atom_beyond_those_A": 3.27, "Voronoi_volume_A3": 14.8, "Bader_charge_e": 0.61, "moment_muB": 0.35}, "top_over_its_two_ends_eV": {"r²SCAN": [1.05, 1.05]}, "top_over_the_lowest_form_eV": {"r²SCAN": 1.15}}], "lowest_route_in_any_direction": {"hops_in_a_repeat": 5, "repeat_A": 2.53, "highest_hop": 1, "migration_barrier_eV": {"r²SCAN": 1.15, "PBEsol": 1.14, "RPBE": 1.14}}}, {"defect": "W as an interstitial, or on a site beside an interstitial Cu atom", "not_calculated": "The learned potential put this defect's forms, and any routes that it found, over 1 eV above another's."}], "at_the_interface": [{"defect": "W on a site", "searched": {"PET-MAD": {"starts": 20, "forms": 4}, "r²SCAN": {"forms": 1}}, "forms": [{"form": "A", "W": {"height_A": -0.24, "neighbours_A": {"N": [1.95, 1.96, 2.02]}, "next_atom_beyond_those_A": 2.58, "Voronoi_volume_A3": 11.0, "from_the_nearest_Cu_site_A": 0.9, "Bader_charge_e": 1.56, "moment_muB": 0.0}, "over_the_lowest_form_eV": {"r²SCAN": 0.0}}], "lowest_form_over_the_lowest_state_of_W_here_eV": {"r²SCAN": 0.0, "PBEsol": 0.0, "RPBE": 0.05}}, {"defect": "W in place of Cu, with one Cu vacancy", "searched": {"PET-MAD": {"starts": 96, "forms": 63, "paths": 509}, "r²SCAN": {"forms": 9, "paths": 2, "further_tops_looked_at": 3}}, "forms": [{"form": "A", "W": {"height_A": -0.25, "neighbours_A": {"N": [1.92, 1.94, 2.01]}, "next_atom_beyond_those_A": 2.53, "Voronoi_volume_A3": 11.8, "from_the_nearest_Cu_site_A": 0.89, "Bader_charge_e": 1.64, "moment_muB": 0.0}, "emptiest_Cu_site_before_it_was_emptied": {"height_A": -0.77, "neighbours_A": {"N": [2.13, 2.14]}, "next_atom_beyond_those_A": 2.48, "Voronoi_volume_A3": 10.9}, "nearest_atom_to_that_site_now_A": 2.15, "W_to_that_A": 2.32, "over_the_lowest_form_eV": {"r²SCAN": 0.0}}, {"form": "B", "W": {"height_A": -0.23, "neighbours_A": {"N": [1.94, 1.95, 1.99]}, "next_atom_beyond_those_A": 2.57, "Voronoi_volume_A3": 11.2, "from_the_nearest_Cu_site_A": 0.93, "Bader_charge_e": 1.6, "moment_muB": 0.0}, "emptiest_Cu_site_before_it_was_emptied": {"height_A": -0.77, "neighbours_A": {"N": [2.13, 2.14]}, "next_atom_beyond_those_A": 2.48, "Voronoi_volume_A3": 10.9}, "nearest_atom_to_that_site_now_A": 1.98, "W_to_that_A": 4.74, "host_atoms_well_off_their_sites": 1, "over_the_lowest_form_eV": {"r²SCAN": 0.02}}, {"form": "C", "W": {"height_A": -0.25, "neighbours_A": {"N": [1.92, 1.93, 2.02]}, "next_atom_beyond_those_A": 2.53, "Voronoi_volume_A3": 11.8, "from_the_nearest_Cu_site_A": 0.87, "Bader_charge_e": 1.63, "moment_muB": 0.0}, "emptiest_Cu_site_before_it_was_emptied": {"height_A": -0.77, "neighbours_A": {"N": [2.13, 2.14]}, "next_atom_beyond_those_A": 2.48, "Voronoi_volume_A3": 10.9}, "nearest_atom_to_that_site_now_A": 2.16, "W_to_that_A": 2.29, "over_the_lowest_form_eV": {"r²SCAN": 0.06}}, {"form": "D", "W": {"height_A": -0.24, "neighbours_A": {"N": [1.93, 1.96, 1.96]}, "next_atom_beyond_those_A": 2.62, "Voronoi_volume_A3": 11.3, "from_the_nearest_Cu_site_A": 0.99, "Bader_charge_e": 1.65, "moment_muB": 0.0}, "emptiest_Cu_site_before_it_was_emptied": {"height_A": -0.98, "neighbours_A": {"N": [1.88], "Cu": [2.42, 2.42, 2.42, 2.48, 2.48, 2.48, 2.59, 2.59, 2.59]}, "next_atom_beyond_those_A": 3.41, "Voronoi_volume_A3": 10.5}, "nearest_atom_to_that_site_now_A": 1.72, "W_to_that_A": 1.9, "over_the_lowest_form_eV": {"r²SCAN": 0.13}}, {"form": "E", "W": {"height_A": -0.55, "neighbours_A": {"N": [2.0, 2.04, 2.05]}, "next_atom_beyond_those_A": 2.53, "Voronoi_volume_A3": 11.4, "from_the_nearest_Cu_site_A": 0.78, "Bader_charge_e": 1.59, "moment_muB": 0.0}, "emptiest_Cu_site_before_it_was_emptied": {"height_A": -0.98, "neighbours_A": {"N": [1.88], "Cu": [2.42, 2.42, 2.42, 2.48, 2.48, 2.48, 2.59, 2.59, 2.59]}, "next_atom_beyond_those_A": 3.41, "Voronoi_volume_A3": 10.5}, "nearest_atom_to_that_site_now_A": 1.72, "W_to_that_A": 1.78, "over_the_lowest_form_eV": {"r²SCAN": 1.26}}], "lowest_form_over_the_lowest_state_of_W_here_eV": {"r²SCAN": 0.07, "PBEsol": 0.22, "RPBE": 0.0}, "main_hops": [{"hop": 1, "between_forms": ["E", "D"], "atoms_that_move_A": [["Cu", 3.19], ["W", 1.79]], "W_at_the_top": {"height_A": -0.55, "neighbours_A": {"N": [1.89, 2.0]}, "next_atom_beyond_those_A": 2.47, "Voronoi_volume_A3": 12.1, "Bader_charge_e": 1.45, "moment_muB": 0.0}, "top_over_its_two_ends_eV": {"r²SCAN": [0.76, 1.88]}, "top_over_the_lowest_form_eV": {"r²SCAN": 2.01}}], "lowest_route_along_[-101]": {"hops_in_a_repeat": 8, "repeat_A": {"[-101]": 5.06, "[1-21]": 0.0}, "highest_hop": 1}, "lowest_route_along_[1-21]": {"hops_in_a_repeat": 8, "repeat_A": {"[-101]": 2.53, "[1-21]": 4.38}, "highest_hop": 1}}, {"defect": "W as an interstitial, or on a site beside an interstitial Cu atom", "not_calculated": "The learned potential put this defect's forms, and any routes that it found, over 1 eV above another's."}], "result": {"in the perfect crystal": {"carried_in_r²SCAN_by": "W in place of Cu, with one Cu vacancy", "activation_energy_eV": {"r²SCAN": 2.27, "PBEsol": 2.36, "RPBE": 2.11}}, "along [-101]": {"carried_in_r²SCAN_by": "W in place of Cu, with one Cu vacancy"}, "along [1-21]": {"carried_in_r²SCAN_by": "W in place of Cu, with one Cu vacancy"}, "segregation_energy_eV_negative_if_bound": {"r²SCAN": -2.3, "PBEsol": -2.31, "RPBE": -2.45}, "with_the_segregation_energy_counted": {"about": "That difference plus the segregation energy is the change in the activation energy of the flux of W, while it's dilute and in equilibrium with the perfect crystal. A strongly bound one soon fills its sites, and then gains less."}, "log10_rates": {"about": "The common logarithm of (kT/h) exp(−E/kT), per second, with that activation energy as E. The prefactor is assumed, and entropies and correlation are left out, so it may be off by a few powers of ten.", "at_100_C": {"perfect crystal": {"r²SCAN": -17.8, "PBEsol": -19.0, "RPBE": -15.6, "spread": 3.4}}, "at_400_C": {"perfect crystal": {"r²SCAN": -3.8, "PBEsol": -4.5, "RPBE": -2.7, "spread": 1.8}}}}, "structures": {"of": "W in place of Cu, with one Cu vacancy, at the interface, relaxed in r²SCAN", "cell_A": [[7.5849, 4.3791, 0.0], [-7.5849, 4.3791, 0.0], [0.0, 0.0, 23.9352]], "interface_at_z_A": 11.97, "symbols": "Ta Ta Ta N N N Ta Ta Ta N N N Ta Ta Ta N N N Cu Cu Cu Cu Cu Cu Cu Cu Cu Cu Cu Cu N N N Ta Ta Ta N N N Ta Ta Ta N N N N N N Ta Ta Ta N N N Ta Ta Ta N N N N N N Ta Ta Ta N N N Ta Ta Ta N N N Cu Cu Cu Cu Cu Cu Cu Cu Cu Cu Cu Cu Cu Cu Cu Cu Cu Cu Cu Cu Cu Cu Cu Cu Cu Cu Cu Cu Cu Cu Cu Cu Cu Cu Cu Cu Cu Cu Cu Cu Cu Cu Cu Cu Cu Cu Cu Cu Cu Cu Cu Cu Cu Cu Cu Cu Cu Cu Cu Cu Cu Cu Cu Cu Cu Cu Cu Cu Cu Cu W", "lowest_form_A": [[-1.68, 2.92, 19.83], [3.37, 0.01, 19.83], [0.84, 1.46, 19.83], [1.68, 2.92, 20.98], [1.68, 0.0, 21.09], [-0.84, 1.46, 21.1], [-4.21, 7.3, 19.83], [0.84, 4.39, 19.83], [-1.69, 5.84, 19.83], [-0.84, 7.3, 20.98], [-0.84, 4.38, 21.09], [-3.37, 5.84, 21.1], [0.85, 7.3, 19.83], [5.9, 4.39, 19.83], [3.37, 5.84, 19.83], [4.21, 7.3, 20.98], [4.21, 4.38, 21.09], [1.68, 5.84, 21.1], [1.68, 2.92, 22.86], [2.97, 0.68, 22.65], [0.45, 0.78, 22.65], [-0.9, 2.92, 22.65], [-0.84, 7.3, 22.86], [0.45, 5.06, 22.65], [-2.08, 5.16, 22.65], [-3.43, 7.3, 22.65], [4.21, 7.3, 22.86], [5.5, 5.06, 22.65], [2.98, 5.16, 22.65], [1.63, 7.3, 22.65], [1.73, 2.81, 12.7], [1.7, -0.05, 12.73], [-0.85, 1.45, 12.79], [-1.67, 2.9, 13.99], [3.38, -0.06, 14.1], [0.82, 1.43, 14.02], [1.69, 2.89, 15.5], [1.68, -0.02, 15.52], [-0.84, 1.44, 15.5], [3.37, 2.9, 16.93], [3.37, -0.02, 16.94], [0.84, 1.44, 16.92], [1.68, 2.91, 18.34], [1.68, -0.01, 18.35], [-0.84, 1.45, 18.34], [-0.84, 7.26, 12.83], [-0.85, 4.37, 12.76], [-3.34, 5.77, 12.76], [-4.2, 7.28, 14.05], [0.85, 4.35, 14.0], [-1.66, 5.81, 14.04], [-0.84, 7.28, 15.5], [-0.83, 4.36, 15.49], [-3.37, 5.82, 15.52], [0.84, 7.28, 16.92], [0.84, 4.36, 16.92], [-1.68, 5.82, 16.93], [-0.84, 7.29, 18.34], [-0.84, 4.37, 18.34], [-3.37, 5.83, 18.35], [4.2, 7.28, 12.86], [4.19, 4.36, 12.78], [1.7, 5.81, 12.77], [0.84, 7.26, 14.02], [5.9, 4.35, 13.97], [3.36, 5.81, 14.01], [4.22, 7.27, 15.52], [4.22, 4.36, 15.5], [1.68, 5.81, 15.49], [5.9, 7.28, 16.92], [5.9, 4.36, 16.92], [3.37, 5.82, 16.93], [4.22, 7.29, 18.34], [4.22, 4.37, 18.34], [1.68, 5.83, 18.34], [2.95, 2.24, 0.84], [4.22, 0.08, 0.83], [1.68, 0.06, 0.77], [0.39, 2.26, 0.84], [-0.85, 1.59, 2.9], [-2.11, 3.78, 2.87], [0.4, 3.79, 2.87], [1.67, 1.58, 2.88], [0.42, 0.92, 4.94], [-0.86, 3.11, 4.94], [1.67, 3.11, 4.93], [2.93, 0.92, 4.95], [1.67, 0.26, 7.01], [0.41, 2.44, 7.0], [2.93, 2.44, 7.01], [4.18, 0.26, 7.01], [0.35, 3.99, 8.97], [1.66, 1.76, 9.14], [-0.83, 1.8, 9.08], [-2.15, 3.98, 9.04], [1.61, 3.47, 10.87], [-0.88, 3.32, 11.1], [0.42, 6.61, 0.84], [1.69, 4.46, 0.83], [-0.85, 4.44, 0.77], [-2.14, 6.64, 0.84], [-3.39, 5.97, 2.9], [-4.64, 8.16, 2.87], [-2.12, 8.16, 2.87], [-0.86, 5.96, 2.88], [-2.13, 5.3, 4.93], [-3.39, 7.49, 4.93], [-0.86, 7.49, 4.94], [0.4, 5.3, 4.92], [-0.88, 4.64, 6.96], [-2.15, 6.81, 7.01], [0.4, 6.82, 7.0], [1.66, 4.65, 6.96], [-2.1, 8.36, 8.99], [-0.88, 6.14, 9.06], [-3.45, 6.18, 9.17], [-4.66, 8.38, 8.97], [-0.88, 7.63, 10.98], [0.38, 5.5, 11.21], [-2.18, 5.5, 11.12], [-3.38, 7.9, 10.99], [5.48, 6.61, 0.84], [6.75, 4.46, 0.83], [4.2, 4.44, 0.77], [2.92, 6.64, 0.84], [1.67, 5.97, 2.9], [0.42, 8.16, 2.88], [2.93, 8.16, 2.88], [4.2, 5.97, 2.88], [2.93, 5.31, 4.93], [1.67, 7.49, 4.96], [4.2, 7.49, 4.94], [5.46, 5.31, 4.93], [4.2, 4.64, 6.96], [2.94, 6.83, 7.04], [5.46, 6.82, 7.01], [6.73, 4.64, 6.97], [2.92, 8.39, 9.11], [4.23, 6.12, 9.1], [1.66, 6.15, 9.1], [0.39, 8.36, 9.02], [4.2, 7.66, 11.01], [5.71, 5.48, 11.16], [2.94, 5.57, 11.2], [1.59, 7.69, 11.03], [2.64, 1.31, 11.72]], "top_of_the_easiest_route_A": [[-1.68, 2.92, 19.83], [3.37, 0.01, 19.83], [0.84, 1.46, 19.83], [1.68, 2.92, 20.98], [1.68, 0.0, 21.09], [-0.84, 1.46, 21.1], [-4.21, 7.3, 19.83], [0.84, 4.39, 19.83], [-1.69, 5.84, 19.83], [-0.84, 7.3, 20.98], [-0.84, 4.38, 21.09], [-3.37, 5.84, 21.1], [0.85, 7.3, 19.83], [5.9, 4.39, 19.83], [3.37, 5.84, 19.83], [4.21, 7.3, 20.98], [4.21, 4.38, 21.09], [1.68, 5.84, 21.1], [1.68, 2.92, 22.86], [2.97, 0.68, 22.65], [0.45, 0.78, 22.65], [-0.9, 2.92, 22.65], [-0.84, 7.3, 22.86], [0.45, 5.06, 22.65], [-2.08, 5.16, 22.65], [-3.43, 7.3, 22.65], [4.21, 7.3, 22.86], [5.5, 5.06, 22.65], [2.98, 5.16, 22.65], [1.63, 7.3, 22.65], [1.79, 2.87, 12.8], [1.88, -0.05, 12.66], [-0.77, 1.45, 12.81], [-1.6, 2.89, 14.05], [3.44, -0.03, 14.11], [0.92, 1.43, 13.98], [1.73, 2.89, 15.5], [1.73, -0.02, 15.51], [-0.79, 1.43, 15.5], [3.4, 2.9, 16.92], [3.41, -0.02, 16.94], [0.88, 1.44, 16.92], [1.71, 2.91, 18.34], [1.7, -0.01, 18.35], [-0.82, 1.45, 18.34], [-0.72, 7.29, 12.8], [-0.78, 4.34, 12.8], [-3.31, 5.74, 12.81], [-4.15, 7.26, 14.01], [0.91, 4.33, 14.01], [-1.62, 5.81, 14.0], [-0.8, 7.27, 15.5], [-0.8, 4.36, 15.51], [-3.32, 5.82, 15.51], [0.88, 7.28, 16.93], [0.88, 4.36, 16.92], [-1.65, 5.82, 16.92], [-0.82, 7.29, 18.34], [-0.82, 4.37, 18.34], [-3.35, 5.83, 18.35], [4.34, 7.32, 12.79], [4.28, 4.34, 12.78], [1.75, 5.81, 12.83], [0.92, 7.26, 14.03], [5.96, 4.35, 13.99], [3.43, 5.8, 14.02], [4.27, 7.26, 15.53], [4.26, 4.36, 15.5], [1.73, 5.81, 15.51], [5.94, 7.28, 16.93], [5.94, 4.36, 16.92], [3.41, 5.82, 16.93], [4.24, 7.29, 18.34], [4.24, 4.37, 18.34], [1.7, 5.83, 18.34], [2.85, 2.22, 0.86], [4.12, 0.07, 0.84], [1.58, 0.05, 0.77], [0.29, 2.25, 0.83], [-1.06, 1.57, 2.9], [-2.32, 3.76, 2.89], [0.2, 3.76, 2.87], [1.46, 1.56, 2.88], [0.09, 0.89, 4.94], [-1.17, 3.08, 4.95], [1.36, 3.08, 4.94], [2.63, 0.89, 4.95], [1.25, 0.21, 6.97], [-0.01, 2.39, 7.0], [2.53, 2.4, 7.01], [3.78, 0.2, 7.03], [-0.09, 3.87, 9.08], [1.18, 1.69, 9.05], [-1.39, 1.73, 9.08], [-2.66, 3.94, 9.14], [1.21, 3.18, 11.03], [-0.15, 1.1, 11.04], [-1.45, 3.22, 11.18], [0.31, 6.6, 0.86], [1.59, 4.45, 0.83], [-0.96, 4.43, 0.77], [-2.24, 6.63, 0.83], [-3.58, 5.94, 2.91], [-4.85, 8.14, 2.88], [-2.34, 8.14, 2.87], [-1.07, 5.94, 2.88], [-2.43, 5.26, 4.97], [-3.69, 7.46, 4.95], [-1.17, 7.46, 4.93], [0.1, 5.26, 4.94], [-1.26, 4.58, 7.02], [-2.54, 6.78, 7.01], [-0.01, 6.78, 6.98], [1.26, 4.58, 7.0], [-2.65, 8.27, 9.07], [-1.34, 6.11, 9.04], [-3.95, 6.08, 9.11], [-5.13, 8.31, 9.06], [-1.44, 7.66, 11.05], [-0.16, 5.28, 11.13], [-2.63, 5.55, 11.03], [-3.97, 7.62, 11.18], [5.37, 6.6, 0.86], [6.64, 4.45, 0.83], [4.1, 4.43, 0.77], [2.82, 6.63, 0.82], [1.47, 5.94, 2.9], [0.21, 8.14, 2.88], [2.73, 8.14, 2.87], [3.99, 5.94, 2.88], [2.63, 5.26, 4.95], [1.36, 7.46, 4.93], [3.89, 7.46, 4.94], [5.15, 5.28, 4.94], [3.79, 4.6, 7.01], [2.52, 6.76, 6.99], [5.05, 6.79, 7.02], [6.3, 4.59, 7.0], [2.37, 8.26, 9.02], [3.7, 6.16, 9.1], [1.13, 6.09, 9.04], [-0.11, 8.32, 9.02], [4.83, 5.42, 11.14], [2.35, 5.56, 11.04], [0.9, 7.57, 11.12], [3.32, -0.64, 11.42]]}, "notes_on_the_results": {"doubts": ["For W on a site, at the interface: in its lowest form the two sides have sheared by 0.4 Å, which one defect couldn't do to a wide interface, so its energy depends on the cell's coverage.", "For W in place of Cu, with one Cu vacancy, at the interface: at its highest point in either direction the two sides have sheared by 0.6 Å, which one defect couldn't do to a wide interface, so that barrier may depend on the cell's width."]}, "run_times": ["search for forms and paths on the learned potential PET-MAD, 16 runs (107 to 147 atoms): 1 to 3,128 s each on 8 vCPUs (AMD EPYC, AMD EPYC 9755, Intel Xeon).", "search for forms and paths on the learned potential PET-MAD, 2 runs (146 to 148 atoms): 1,252 to 6,667 s each on 16 vCPUs (Intel Xeon 6975P-C, Intel Xeon Platinum 8259CL).", "force constants on the learned potential PET-MAD, from which DFT's optimiser starts, 8 runs (146 to 147 atoms): 50 to 130 s each on 8 vCPUs (AMD EPYC 9755).", "r²SCAN relaxations of forms, paths and saddles in the DFT code, 11 runs (146 to 147 atoms): 23 to 663 s each on one H100.", "r²SCAN single point, with a search for lower electronic states, in the DFT code, 14 runs (107 to 147 atoms): 31 to 51 s each on one H100.", "PBEsol stresses of the perfect crystal, for its lattice, in the DFT code (1 atoms): 4 s on 16 vCPUs (AMD EPYC).", "PBEsol single point, with a search for lower electronic states, in the DFT code, 9 runs (107 to 147 atoms): 24 to 42 s each on one H100.", "RPBE stresses of the perfect crystal, for its lattice, in the DFT code (1 atoms): 5 s on 16 vCPUs (AMD EPYC).", "RPBE single point, with a search for lower electronic states, in the DFT code, 9 runs (107 to 147 atoms): 26 to 48 s each on one H100.", "r²SCAN single point, with a search for lower electronic states, in the DFT code (147 atoms): 881 s on 16 vCPUs (AMD EPYC).", "PBEsol single point, with a search for lower electronic states, in the DFT code (147 atoms): 477 s on 16 vCPUs (AMD EPYC).", "RPBE single point, with a search for lower electronic states, in the DFT code (147 atoms): 590 s on 16 vCPUs (AMD EPYC).", "r²SCAN relaxations of forms, paths and saddles in the DFT code, 6 runs (107 to 108 atoms): 361 to 1,292 s each on 16 vCPUs (AMD EPYC 9755, Intel Xeon Platinum 8488C)."]}